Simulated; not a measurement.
{"formula": "Mg3Pd2Au", "space_group": "P4/mmm", "property": "plasma frequency and Fermi velocity", "method": {"name": "r²SCAN", "program": "The DFT code and BoltzTraP2 26.3.1", "known_error": "In our tests on 28 metals, its plasma frequencies missed the measured ones by 13% in the median and were mostly too high, most of all in the magnets Fe and FeSn, at 1.7 and 2.6 times the measured."}, "notes": ["BoltzTraP2 interpolated the bands from 216 irreducible k-points. The sums over the Fermi surface are at 300 K, without spin–orbit coupling. The plasma frequency is Drude's, unscreened. All electrons are taken to have one mean free path λ, which isn't calculated. Correlations that make electrons heavier are left out."], "structure": {"cell": {"a": 3.158, "c": 9.809}, "sites": [["Mg", "1a", 0, 0, 0], ["Mg", "2g", 0, 0, 0.3242], ["Pd", "2h", 0.5, 0.5, 0.1627], ["Au", "1d", 0.5, 0.5, 0.5]], "relaxed_in": "r²SCAN", "starting_structure": "a calculated one from the Alexandria database"}, "values": {"plasma_frequency_eV": 7.01, "rms_fermi_velocity_1e5_m_per_s": 9.7, "resistivity_times_mean_free_path_1e-16_ohm_m2": 10.3, "lowest_plasma_frequency_eV": 6.57, "highest_plasma_frequency_eV": 7.84, "resistivity_times_mean_free_path_along_best_axis_1e-16_ohm_m2": 9.48, "resistivity_times_mean_free_path_along_worst_axis_1e-16_ohm_m2": 10.8}, "ground_state": {"method": "r²SCAN", "program": "dft", "energy_above_hull_meV_per_atom": 5, "magnetic_order": "none"}, "notes_on_the_results": {"notes": ["The plasma frequency is 6.57 eV in the ab plane and 7.84 along c, with a root mean square of 7.01. On their own k-mesh, these sums have 0.33 states per eV and atom at the Fermi level.", "The resistivity times λ is 10.8 × 10⁻¹⁶ Ω m² in the ab plane and 9.48 along c, with a harmonic mean of 10.3."]}, "run_times": {"this_property": ["r²SCAN single point with band energies, 3 runs (6 atoms, 486 k-points): from 12 s (bands at 84 k-points) to 20 s (bands at 320 k-points) on 4 vCPUs (AMD EPYC), summing to 48 s.", "BoltzTraP2, band interpolation and Boltzmann transport, 2 runs (6 atoms, 6 bands): 11 s (84 irreducible k-points) and 13 s (216 irreducible k-points) on 4 vCPUs (AMD EPYC).", "Together these used 4.8 vCPU-minutes."]}}